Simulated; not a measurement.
{"formula": "CsTl2PbCl5", "space_group": "Immm", "property": "relaxed structure and formation energy", "method": {"name": "r²SCAN+rVV10", "program": "dft"}, "notes": ["A learned potential took the relaxation's first steps, and DFT finished it. No distortion of lower symmetry was looked for, except any that an order of spins or orbitals brings, so the crystal may be unstable against one.", "The values with spin–orbit coupling rest on a further run, with no atom moved. All the others leave it out. In our tests on four compounds of Pb, formation energies lay 0.12 eV per atom below measured enthalpies on average without the coupling, and 0.03 below with it.", "The hull is built from a list of measured and predicted phases of these elements, in the same method. Most of those were relaxed by a learned potential and then loosely by DFT, which in a few left the potential's cell as it was.", "Without spin–orbit coupling, which lowers free atoms of Tl, Pb, Bi and Po, the cohesive energy is too high.", "A label such as Cl1 counts that element's sites, in the structure's order.", "The formation energy is relative to bcc Cs, hcp Tl, fcc Pb and Cl₂ molecules.", "Our list of phases has no other structure of this formula, so none was compared.", "Without spin–orbit coupling, the gap in r²SCAN+rVV10 of a halide of Tl or Pb is typically about 10% too narrow.", "With spin–orbit coupling a gap in r²SCAN+rVV10 is usually too narrow, so it needn't be nearer the real one than the gap without."], "structure": {"cell": {"a": 5.464, "b": 7.567, "c": 15.414}, "sites": [["Cs", "2a", 0, 0, 0], ["Tl", "4j", 0.5, 0, 0.2901], ["Pb", "2c", 0.5, 0.5, 0], ["Cl", "2d", 0.5, 0, 0.5], ["Cl", "8l", 0, 0.2551, 0.3637]], "relaxed_in": "r²SCAN+rVV10", "before_relaxation": {"source": "a calculated one from the Alexandria database", "space_group": "Immm", "cell": {"a": 5.585, "b": 7.827, "c": 15.591}, "sites": [["Cs", "2a", 0, 0, 0], ["Tl", "4j", 0.5, 0, 0.2864], ["Pb", "2c", 0.5, 0.5, 0], ["Cl", "2d", 0.5, 0, 0.5], ["Cl", "8l", 0, 0.2522, 0.3645]]}}, "values": {"formation_energy_eV_per_atom": -1.487, "energy_above_hull_meV_per_atom": 73, "cohesive_energy_eV_per_atom": 3.17, "band_gap_eV": 3.05, "gap_is_direct": true, "least_direct_gap_eV": 3.05, "density_g_per_cm3": 4.83, "volume_Å3_per_atom": 35.41, "magnetic_order": "none", "formation_energy_with_spin_orbit_eV_per_atom": -1.414, "band_gap_with_spin_orbit_eV": 2.38, "least_direct_gap_with_spin_orbit_eV": 2.38, "dimensions_of_bonding": 3, "is_polar": false, "nearest_neighbours_Å": {"Pb–Cl": 2.73, "Tl–Cl": 3.01, "Cs–Cl": 3.78}, "neighbours": {"Cs": "10 Cl (2 at 3.78 and 8 at 3.91 Å)", "Tl": "7 Cl (2 at 3.01, 1 at 3.24 and 4 at 3.53 Å)", "Pb": "6 Cl (2 at 2.73 and 4 at 2.85 Å) [PbCl₆ octahedron, angles 85 to 95°]", "Cl1": "2 Pb at 2.73 Å (180° apart), 2 Tl at 3.24 Å and 2 Cs at 3.78 Å", "Cl2": "1 Pb at 2.85 Å, 3 Tl (1 at 3.01 and 2 at 3.53 Å) and 2 Cs at 3.91 Å"}, "lowest_mixture_of_other_formulas": [{"formula": "TlCl", "space_group": "Pm-3m", "share_of_atoms": 0.444, "formation_energy_eV_per_atom": -1.214, "structure_is_from": "the Materials Project"}, {"formula": "CsPb2Cl5", "space_group": "I4/mcm", "share_of_atoms": 0.381, "formation_energy_eV_per_atom": -1.71, "structure_is_from": "the Materials Project"}, {"formula": "Cs4PbCl6", "space_group": "R-3c", "share_of_atoms": 0.175, "formation_energy_eV_per_atom": -2.113, "structure_is_from": "the Materials Project"}], "energy_above_that_mixture_meV_per_atom": 73}, "notes_on_the_results": {"notes": ["Through its 7 Cl, Tl shares faces with 2 Pb, edges with 6 Tl, and corners with 1 Tl and 2 Pb. Through its 6 Cl, Pb shares faces with 4 Tl, and corners with 4 Tl and 2 Pb (Pb–Cl–Pb 180°). That count leaves out Cs.", "No moments survive from a start with parallel spins.", "The band gap is direct, at the zone-boundary point k = (0.5, 0, 0.5). Here k is in the reciprocal axes of the conventional cell."], "on_the_method": {"known_error": "On compounds with a large volume per atom in our tests, it missed measured formation enthalpies by 0.06 eV per atom and volumes by 1.7% on average. Its competing phases and elements may have used any of our builds. Put on one zero, their energies agreed within 0.13 meV per atom in nine of ten, but about one magnetic run in fifty ended in another state."}}, "run_times": {"relaxation_and_ground_state": ["The learned potential PET-MAD, first guess at the structure, which DFT may not use (9 atoms): 10 s on 4 vCPUs (AMD EPYC).", "r²SCAN+rVV10 single point, 2 runs (9 atoms): 12 s (24 k-points) and 22 s (32 k-points, spin-polarised) on 4 vCPUs (Intel Xeon).", "r²SCAN+rVV10 relaxation (9 atoms, 32 k-points, 6 steps): 27 s on 4 vCPUs (Intel Xeon).", "r²SCAN+rVV10 relaxation (9 atoms, 135 k-points, 3 steps): 9 s on 16 vCPUs (Intel Xeon).", "r²SCAN+rVV10 single point with band energies (9 atoms, 36 k-points, bands at 48 k-points): 5 s on 16 vCPUs (Intel Xeon).", "r²SCAN+rVV10 single point with band energies, 2 runs (9 atoms, 36 k-points): 19 s (bands at 22 k-points) and 19 s (bands at 45 k-points) on 4 vCPUs (Intel Xeon).", "r²SCAN+rVV10+SOC single point with band energies, 2 runs (9 atoms, 24 k-points): 9 s (bands at 10 k-points) and 21 s (with a search for the band edges over many further k-points) on 16 vCPUs (Intel Xeon).", "Together these used 19 vCPU-minutes."]}}